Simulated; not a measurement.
{"formula": "Cs2CaPuO6", "space_group": "Fm-3m", "property": "Bader charges", "method": {"name": "r²SCAN, with Bader's analysis of the density", "program": "our DFT code", "known_error": "In our tests on over 100 crystals, our DFT code's and VASP's mean charges of an element differed by 0.01 e in the median, and by about 0.3 e at most, in perchlorates, where our DFT code's match a calculation with all the electrons."}, "notes": ["A Bader charge is not an oxidation state: in a salt it's usually smaller, and in an alloy it also counts how the atoms share the space.", "Our own script averages the atoms' charges, and gives any maximum of the density on a bond between two like atoms of a non-metal or metalloid to those atoms.", "The values leave out spin–orbit coupling.", "The remaining notes are on the crystal's structure and ground state.", "The ground state's two gaps alone don't show whether spin–orbit coupling has inverted the bands.", "Where empty 5f levels set the gap, that in r²SCAN can be far narrower than a hybrid functional's, and we haven't tested it against measurement.", "With spin–orbit coupling a gap in r²SCAN is usually too narrow, unless the bands are inverted, so it needn't be nearer the real one than the gap without."], "structure": {"cell": {"a": 8.826}, "sites": [["Cs", "8c", 0.25, 0.25, 0.25], ["Ca", "4a", 0, 0, 0], ["Pu", "4b", 0.5, 0.5, 0.5], ["O", "24e", 0.2761, 0, 0]], "relaxed_in": "r²SCAN", "starting_structure": "a calculated one from the Alexandria database"}, "values": {"mean_charges_e": {"Cs": 0.85, "Ca": 1.65, "Pu": 2.8, "O": -1.03}, "mean_basin_volumes_Å3": {"Cs": 29.2, "Ca": 12.7, "Pu": 12.3, "O": 14.7}}, "ground_state": {"method": "r²SCAN", "program": "our DFT code", "energy_above_hull_meV_per_atom": 88, "magnetic_order": "none"}, "run_times": {"this_property": ["Our DFT code, r²SCAN single point with Bader charges (10 atoms, 6×6×6 k-mesh): 7 s on 4 vCPUs (Intel Xeon)."]}}